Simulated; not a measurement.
{"formula": "Ba3Ho2Cu2PtO10", "space_group": "C2/m", "property": "band gap", "method": {"name": "HSE06, without phonons or spin–orbit coupling, but for the values that name the coupling", "program": "our DFT code", "known_error": "In our tests on nine magnetic oxides of copper, HSE06's gap was always wider than the measured one, by 1.4 eV on average."}, "notes": ["HSE06's band edges were sought on its k-mesh, at points where the ground state's bands lie at or near their edges, and where its own levels pointed to a narrower gap. So a place that symmetry doesn't fix is usually taken from those bands, and is only rough.", "Real 4f levels can lie within the gap, and absorb light below it.", "Excitations within a partly filled d shell can absorb light far below this gap.", "That is with the moments along c, and is only an estimate, since a magnet's band edges may be other states in the two methods.", "Coordinates of k are in the reciprocal axes of the conventional cell.", "The remaining notes are on the crystal's structure and ground state.", "Ho is calculated as trivalent, with its 4f electrons held in the core, so their moment and levels are left out. Its PAW file is pslibrary's, regenerated with an added f projector that was set by agreement with VASP.", "The ground state's values with spin–orbit coupling are our DFT code's without it, plus the changes that VASP finds in r²SCAN, since our DFT code can't add it with our PAW files that hold 4f electrons in the core.", "r²SCAN can choose the wrong magnetic order, or give one to a crystal that really has none."], "structure": {"cell": {"a": 12.441, "b": 5.807, "c": 7.375, "beta": 105.6}, "sites": [["Ba", "2a", 0, 0, 0], ["Ba", "4i", 0.1525, 0, 0.538], ["Ho", "4i", 0.311, 0, 0.1259], ["Cu", "4i", 0.4101, 0, 0.7995], ["Pt", "2d", 0, 0.5, 0.5], ["O", "4i", 0.333, 0, 0.4508], ["O", "8j", 0.0179, 0.2806, 0.7198], ["O", "8j", 0.1836, 0.2712, 0.1269]], "relaxed_in": "r²SCAN", "starting_structure": "a calculated one from the Materials Project"}, "values": {"band_gap_eV": 3.45, "gap_type": "indirect", "valence_top_at": "Γ", "conduction_bottom_at": "near k = (1, 0.33, 0)", "least_direct_gap_eV": 3.51, "least_direct_gap_at": "zone-boundary point k = (1, 0, 0)", "band_gap_with_spin_orbit_eV": 3.43, "sizes_of_the_largest_moments_within_atomic_spheres_μB": {"Cu": 0.69}}, "ground_state": {"method": "r²SCAN", "program": "our DFT code", "energy_above_hull_meV_per_atom": 0, "band_gap_eV": 1.47, "band_gap_with_spin_orbit_eV": 1.46, "magnetic_order_without_4f_moments": "antiferromagnetic"}, "notes_on_the_results": {"notes": ["The gap with spin–orbit coupling is HSE06's, less the 0.02 eV that the coupling takes from the gap in VASP's r²SCAN on this structure."]}, "run_times": {"this_property": ["Our DFT code, HSE06 single point with band energies (18 atoms, 30 k-points, bands at 5 k-points, spin-polarised): 6.8 min on 16 vCPUs (AMD EPYC)."]}}